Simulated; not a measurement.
{"material": "amorphous SiO₂/largely crystalline HfO₂ with an oxide layer of 50% Ag and 50% V", "family": "dipole layers between amorphous silica and largely crystalline hafnia", "design": {"dopant": "Ag", "codopant": "V", "share": 50}, "added_cations_1e14_per_cm2": {"Ag": 3.63, "V": 3.63}, "method": "Learned potentials made this structure. NEP89 quenched the two films, and PET-MAD relaxed them, and then, with every mass set to 25 u, melted the middle of the stack at 5000 K, held it at 3200 K for 4.5 ps, cooled it to 1400 K in 9 ps and then to 100 K, and relaxed it. r²SCAN at 500 eV (PAW, Γ point, dipole correction) then relaxed it for up to 12 steps, towards 0.12 eV/Å. Atoms tagged 0 stayed where the potentials put them, and those tagged 2 moved as one body. The undoped stacks' and crystalline oxides' values were calculated beforehand in the DFT code, with the same PAW files. A threshold shift is the vacuum step of a blank, which is the same stack with a layer of HfO₂, less this stack's.", "check_against_measurements": "This method missed its check: for six elements, differences between mean shifts were 0.32 V off, where 0.25 was allowed and predicting no change gives 0.44. That supports a large change's direction, and not its size. The other quantities are unchecked. No measured shift was compared for Ag. No measured shift was compared for V.", "limits": "There is no silicon channel, gate metal or fixed charge, and the layer was put at the interface by hand. The potentials have no explicit long-range electrostatics. PET-MAD's energies favour large dipoles more than r²SCAN's do, so it probably exaggerates differences between layers. The slab's free faces can set its gap. The melt's height is fixed by an assumed volume for each oxide, which the added thickness mostly repeats.", "note": "This is one small glass. Its step scatters from glass to glass by 0.6 to 1.2 V, depending on the layer, so only the mean of many is a prediction. A state's shares are as the DFT code divides it among the atoms, and another division would give other shares.", "zero_of_the_shifts": "The blank only adds HfO₂ to HfO₂, which should shift nothing, yet its vacuum step lies 0.26 ± 0.05 V from that of the stack with no layer, for an unknown cause. So the zero of these shifts is unsure by about that much, and those from the blank were mostly more negative than the measured ones.", "threshold_shift_of_all_cells_V": {"mean": -0.588, "standard_error": 0.077, "cells": 123, "mean_from_the_stack_with_no_layer": -0.32}, "r2SCAN": {"vacuum_step_hafnia_less_silica_eV": -1.105, "slab_gap_eV": 1.737, "highest_filled_state_shares": {"O": 0.35, "Si": 0.0, "Hf": 0.02, "V": 0.03, "Ag": 0.6}, "lowest_empty_state_shares": {"O": 0.21, "Si": 0.0, "Hf": 0.03, "V": 0.76, "Ag": 0.0}, "threshold_shift_V": 0.332, "largest_force_left_eV_per_angstrom": 0.549, "dopants": {"Ag": {"effective_coordination_number": 2.57, "oxygen_bond_angstrom": 2.23, "share_of_its_oxygens_on_Si": 0.11, "share_of_its_oxygens_on_Hf": 0.67}, "V": {"effective_coordination_number": 3.84, "oxygen_bond_angstrom": 1.737, "share_of_its_oxygens_on_Si": 0.06, "share_of_its_oxygens_on_Hf": 0.71}}, "Si_O_Si_bridges": 47, "oxygens_on_one_Si": 2, "O_O_bonds": 0}, "structure_from_the_learned_potentials": {"cell_angstrom": [10.5, 10.5, 29.0], "elements": "O O O O O O Si O O O O Si O Si O O O O O O Si Si O O O Si O O Si Si O O Si O O O Si Si O O O Si O Si O Si O O O O O Si Si Si O O Si Si O Si O Si O Si O O O Si O O O Si O O O Hf O O O Hf Hf Hf O O O Hf Hf O O O O O O O O O O O Hf O O Hf O Hf O Hf O O Hf Hf O O Hf O O Hf Hf Hf O O O O O Hf Hf Hf O O O O O O Hf O O O Hf Hf O O Hf Hf O O V O V Ag Ag O V O O O O Ag O O V O O O Ag O", "tags": "10001101011011010100010001101011110100110100101110011000110110110010001012112222121121221212222111111221211221212112211222212111121221121112221211111111111111111111", "positions_angstrom": [[0.392, 5.876, 12.358], [0.661, 9.747, 7.977], [6.392, 0.08, 5.712], [7.056, 6.276, 7.602], [9.267, 1.183, 11.649], [6.589, 4.4, 9.442], [3.548, 4.322, 8.224], [1.187, 0.704, 12.754], [1.014, 5.761, 5.354], [2.601, 8.341, 9.495], [3.938, 9.289, 20.345], [2.032, 4.522, 5.653], [3.935, 6.959, 11.353], [6.565, 9.306, 9.755], [0.21, 8.219, 5.859], [8.644, 2.06, 9.256], [8.786, 9.761, 6.702], [3.673, 5.371, 9.417], [6.623, 9.384, 8.127], [3.448, 2.837, 8.872], [7.683, 5.137, 8.533], [3.705, 8.424, 10.698], [4.848, 4.446, 7.255], [6.923, 8.059, 5.777], [3.56, 4.6, 5.002], [10.328, 6.129, 9.321], [5.076, 4.474, 11.547], [0.083, 6.417, 7.766], [1.805, 9.72, 9.099], [8.781, 2.547, 7.727], [7.231, 7.964, 10.39], [2.587, 4.666, 11.751], [1.507, 9.85, 11.952], [3.097, 9.406, 11.902], [0.452, 0.403, 5.599], [0.462, 3.186, 11.973], [10.4, 6.648, 6.156], [6.131, 1.59, 6.28], [0.684, 4.88, 9.931], [6.315, 7.494, 12.925], [1.228, 3.154, 5.204], [0.994, 4.628, 11.52], [7.602, 1.926, 6.839], [0.953, 1.858, 6.165], [0.086, 7.411, 10.283], [5.069, 4.354, 5.648], [8.771, 5.788, 9.518], [5.018, 9.178, 10.201], [7.173, 2.759, 11.357], [2.431, 1.623, 6.775], [10.278, 2.245, 7.22], [10.459, 1.78, 12.57], [8.036, 1.538, 10.661], [3.51, 1.493, 7.967], [5.62, 2.829, 5.328], [5.017, 1.381, 7.433], [7.398, 7.159, 11.822], [6.605, 4.256, 11.062], [8.871, 6.285, 5.669], [3.832, 5.363, 11.026], [1.054, 10.206, 10.44], [7.275, 6.494, 6.011], [7.422, 5.492, 11.712], [10.39, 7.352, 11.915], [2.263, 4.556, 7.265], [8.531, 4.134, 7.595], [7.172, 0.187, 10.39], [10.399, 9.663, 6.532], [6.222, 5.468, 5.256], [3.064, 0.186, 8.776], [0.758, 8.554, 12.55], [7.186, 9.444, 6.592], [7.51, 1.499, 20.347], [4.065, 10.266, 23.986], [7.531, 9.346, 19.779], [9.264, 8.197, 19.805], [9.302, 2.619, 21.985], [7.562, 7.826, 23.941], [7.567, 10.268, 23.989], [5.813, 3.867, 23.569], [5.884, 2.922, 19.816], [7.564, 1.208, 22.464], [0.539, 0.85, 16.497], [4.151, 1.49, 20.008], [4.063, 2.573, 23.936], [8.743, 8.409, 16.422], [4.068, 6.453, 22.463], [9.315, 0.089, 22.175], [4.125, 6.758, 20.372], [4.062, 5.016, 23.994], [2.172, 1.667, 18.402], [2.308, 2.613, 21.984], [0.568, 5.013, 23.998], [9.31, 7.867, 21.983], [5.817, 0.09, 22.172], [6.296, 1.926, 18.134], [9.91, 1.954, 14.073], [4.062, 0.927, 16.996], [2.4, 2.93, 19.903], [9.617, 7.039, 15.242], [0.702, 4.048, 20.094], [5.817, 9.118, 23.561], [5.81, 2.616, 21.981], [2.282, 8.247, 19.886], [7.563, 5.018, 23.998], [9.359, 3.001, 19.963], [5.505, 7.232, 18.242], [0.558, 2.571, 23.939], [9.312, 3.868, 23.573], [5.659, 8.384, 19.973], [5.816, 5.337, 22.179], [8.349, 1.369, 16.268], [7.564, 6.456, 22.469], [7.92, 5.109, 16.46], [6.919, 7.482, 16.081], [2.318, 9.115, 23.561], [0.568, 6.45, 22.466], [7.634, 0.485, 18.424], [5.357, 9.778, 18.397], [2.324, 7.862, 21.977], [7.557, 2.574, 23.941], [4.072, 7.824, 23.934], [9.316, 5.34, 22.186], [0.738, 5.464, 18.586], [4.064, 1.204, 22.461], [0.576, 0.376, 18.637], [0.45, 6.771, 20.219], [7.568, 6.794, 20.235], [0.598, 1.516, 20.383], [0.573, 7.821, 23.933], [2.374, 6.86, 18.409], [2.316, 5.335, 22.176], [9.315, 9.119, 23.566], [2.397, 9.708, 18.315], [9.106, 7.068, 18.082], [0.566, 10.262, 23.992], [7.633, 5.509, 18.597], [4.06, 5.565, 18.783], [7.549, 4.067, 20.105], [2.313, 0.087, 22.172], [0.564, 1.203, 22.466], [2.314, 3.866, 23.569], [4.52, 8.693, 15.87], [5.817, 7.865, 21.977], [9.492, 5.354, 15.612], [9.368, 1.603, 18.556], [9.69, 0.86, 15.438], [6.939, 3.141, 16.351], [1.277, 2.95, 16.506], [9.342, 4.535, 14.246], [5.764, 8.518, 16.888], [5.792, 4.599, 18.309], [9.376, 4.526, 18.577], [0.468, 5.006, 16.532], [0.513, 9.317, 20.02], [6.894, 5.881, 14.413], [9.422, 9.729, 15.029], [9.464, 9.576, 18.021], [3.784, 0.365, 18.441], [7.151, 9.723, 16.793], [4.128, 4.059, 20.178], [2.476, 4.351, 18.299], [4.647, 8.676, 13.67], [8.873, 7.57, 12.343]]}, "structure_after_r2SCAN": {"cell_angstrom": [10.5, 10.5, 29.0], "elements": "O O O O O O Si O O O O Si O Si O O O O O O Si Si O O O Si O O Si Si O O Si O O O Si Si O O O Si O Si O Si O O O O O Si Si Si O O Si Si O Si O Si O Si O O O Si O O O Si O O O Hf O O O Hf Hf Hf O O O Hf Hf O O O O O O O O O O O Hf O O Hf O Hf O Hf O O Hf Hf O O Hf O O Hf Hf Hf O O O O O Hf Hf Hf O O O O O O Hf O O O Hf Hf O O Hf Hf O O V O V Ag Ag O V O O O O Ag O O V O O O Ag O", "tags": "10001101011011010100010001101011110100110100101110011000110110110010001012112222121121221212222111111221211221212112211222212111121221121112221211111111111111111111", "positions_angstrom": [[0.298, 5.964, 12.354], [0.661, 9.747, 7.977], [6.392, 0.08, 5.712], [7.056, 6.276, 7.602], [9.213, 1.29, 11.713], [6.565, 4.433, 9.436], [3.548, 4.322, 8.224], [1.102, 0.787, 12.777], [1.014, 5.761, 5.354], [2.557, 8.379, 9.558], [3.169, 10.248, 20.552], [2.032, 4.522, 5.653], [3.969, 7.018, 11.333], [6.523, 9.356, 9.767], [0.21, 8.219, 5.859], [8.647, 2.088, 9.267], [8.786, 9.761, 6.702], [3.632, 5.388, 9.409], [6.623, 9.384, 8.127], [3.448, 2.837, 8.872], [7.683, 5.137, 8.533], [3.678, 8.5, 10.748], [4.848, 4.446, 7.255], [6.923, 8.059, 5.777], [3.56, 4.6, 5.002], [10.297, 6.19, 9.326], [5.005, 4.479, 11.514], [0.083, 6.417, 7.766], [1.786, 9.754, 9.119], [8.781, 2.547, 7.727], [7.142, 8.008, 10.43], [2.544, 4.814, 11.803], [1.446, 9.935, 11.964], [3.028, 9.452, 11.944], [0.452, 0.403, 5.599], [0.448, 3.27, 11.919], [10.4, 6.648, 6.156], [6.131, 1.59, 6.28], [0.706, 4.995, 9.941], [6.19, 7.665, 12.95], [1.228, 3.154, 5.204], [0.962, 4.735, 11.532], [7.602, 1.926, 6.839], [0.953, 1.858, 6.165], [-0.037, 7.502, 10.271], [5.069, 4.354, 5.648], [8.758, 5.781, 9.531], [4.97, 9.292, 10.222], [7.13, 2.817, 11.346], [2.431, 1.623, 6.775], [10.278, 2.245, 7.22], [10.418, 1.911, 12.61], [8.011, 1.598, 10.676], [3.51, 1.493, 7.967], [5.62, 2.829, 5.328], [5.017, 1.381, 7.433], [7.294, 7.226, 11.878], [6.546, 4.312, 11.059], [8.871, 6.285, 5.669], [3.797, 5.43, 11.02], [1.038, 10.296, 10.437], [7.275, 6.494, 6.011], [7.288, 5.584, 11.722], [10.278, 7.437, 11.905], [2.263, 4.556, 7.265], [8.531, 4.134, 7.595], [7.17, 0.232, 10.381], [10.399, 9.663, 6.532], [6.222, 5.468, 5.256], [3.064, 0.186, 8.776], [0.64, 8.655, 12.526], [7.186, 9.444, 6.592], [6.742, 2.394, 20.74], [3.286, 11.182, 24.371], [6.806, 10.196, 20.282], [8.542, 9.019, 20.218], [8.523, 3.536, 22.369], [6.783, 8.742, 24.325], [6.788, 11.185, 24.373], [5.034, 4.783, 23.953], [5.125, 3.845, 20.189], [6.785, 2.125, 22.848], [-0.185, 1.671, 16.907], [3.402, 2.389, 20.465], [3.284, 3.489, 24.32], [8.118, 9.225, 16.864], [3.289, 7.37, 22.847], [8.536, 1.006, 22.559], [3.333, 7.674, 20.76], [3.283, 5.933, 24.379], [1.451, 2.449, 18.896], [1.529, 3.529, 22.368], [-0.211, 5.929, 24.383], [8.531, 8.783, 22.368], [5.038, 1.006, 22.556], [5.576, 2.808, 18.538], [9.915, 2.272, 14.084], [3.315, 1.578, 17.477], [1.643, 3.849, 20.294], [8.857, 7.836, 15.614], [-0.089, 4.922, 20.48], [5.038, 10.034, 23.945], [5.032, 3.533, 22.365], [1.495, 9.109, 20.257], [6.784, 5.934, 24.383], [8.575, 3.817, 20.296], [4.445, 8.261, 18.58], [-0.221, 3.487, 24.324], [8.533, 4.784, 23.958], [4.909, 9.245, 20.331], [5.037, 6.254, 22.563], [7.876, 2.49, 15.92], [6.786, 7.373, 22.853], [7.308, 5.792, 16.711], [6.376, 8.166, 17.041], [1.539, 10.031, 23.946], [-0.21, 7.367, 22.85], [6.795, 1.267, 18.912], [4.804, 10.681, 18.814], [1.545, 8.778, 22.361], [6.778, 3.491, 24.326], [3.293, 8.74, 24.319], [8.537, 6.257, 22.571], [-0.073, 6.344, 18.986], [3.285, 2.12, 22.846], [-0.227, 1.224, 19.033], [-0.293, 7.645, 20.674], [6.781, 7.667, 20.489], [-0.252, 2.403, 20.743], [-0.206, 8.738, 24.317], [1.546, 7.719, 18.811], [1.537, 6.251, 22.56], [8.536, 10.036, 23.951], [1.552, 10.517, 18.688], [8.636, 7.806, 18.51], [-0.213, 11.178, 24.376], [6.938, 6.349, 18.845], [3.274, 6.469, 19.144], [6.796, 4.96, 20.409], [1.534, 1.003, 22.557], [-0.215, 2.119, 22.85], [1.535, 4.783, 23.953], [4.168, 9.51, 16.019], [5.038, 8.782, 22.361], [8.907, 6.136, 15.933], [8.528, 2.413, 18.848], [9.203, 1.619, 15.573], [6.23, 3.8, 16.641], [0.386, 3.791, 16.884], [8.952, 5.309, 14.554], [5.141, 9.453, 17.322], [5.034, 5.573, 18.63], [8.633, 5.268, 18.862], [-0.14, 5.895, 16.911], [-0.256, 10.2, 20.463], [6.408, 6.598, 14.819], [8.762, 10.483, 15.424], [8.702, 10.356, 18.488], [2.932, 1.169, 18.96], [6.526, 10.636, 17.084], [3.381, 4.975, 20.554], [1.709, 5.212, 18.7], [4.777, 8.907, 14.015], [8.772, 7.636, 12.381]]}, "run_times": ["melt and quench of 2 cells with the learned potential PET-MAD, 64 runs (164 atoms): 2,254 to 5,257 s each on 4 vCPUs (AMD EPYC, Intel Xeon).", "r²SCAN relaxation, 126 runs (164 atoms): 85 to 1,202 s each on 16 vCPUs (AMD EPYC, Intel Xeon).", "HSE06 single point, 4 runs (164 atoms): 884 to 1,703 s each on 16 vCPUs (Intel Xeon)."]}